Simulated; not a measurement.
{"formula": "Ba3CaOs2O9", "space_group": "P-3m1", "property": "magnetic ground state among collinear orders", "method": {"name": "r²SCAN", "program": "dft", "known_error": "On insulators without a U in our tests, it told rightly whether a magnet has a net moment or is an antiferromagnet in 124 of 135, missed measured ordered moments by 0.4 μB on average, and gave an order to 9 of 22 that really have none. Its competing phases and elements may have used any of our builds. Put on one zero, their energies agreed within 0.13 meV per atom in nine of ten, but about one magnetic run in fifty ended in another state."}, "notes": ["The moments are spins alone, and a site's is that within a sphere whose radius is about 0.4 of its atom's shortest bond. That holds only a third to three quarters of a 4d or 5d ion's spin.", "A label such as O2 counts that element's sites, in the structure's order.", "The values with spin–orbit coupling rest on a further run, with no atom moved and the spins started along c. All the others leave it out.", "With spin–orbit coupling a gap in r²SCAN is usually too narrow, so it needn't be nearer the real one than the gap without.", "The magnetic orders were compared without spin–orbit coupling, which is strong on Os, and can change which is lowest."], "caution": "Some of these results are doubtful; see the notes after them.", "values": {"magnetic_order": "antiferromagnetic", "kind_of_order_is_decided_in_this_method": true, "net_moment_μB_per_formula_unit": 0.0, "site_moments_μB": {"Os": [1.14, -1.14], "O2": [0.13, -0.13]}, "with_spin_orbit": {"sizes_of_spin_moments_μB": {"Os": 1.11}}, "without_it_on_the_same_k_points": {"sizes_of_spin_moments_μB": {"Os": 1.15}}, "list_of_orders": [{"order": "the ground state's order (spins opposed in all of the Os–Os pairs at 4.12 Å, none at 5.85 Å and all at 5.90 Å)", "energy_meV_per_magnetic_atom": -238}, {"order": "spins opposed in all of the Os–Os pairs at 4.12 Å, none at 5.85 Å and none at 5.90 Å", "energy_meV_per_magnetic_atom": -218}, {"order": "spins opposed in 2/3 of the Os–Os pairs at 4.12 Å, 2/3 at 5.85 Å and 2/3 at 5.90 Å", "energy_meV_per_magnetic_atom": -185}, {"order": "spins opposed in 2/3 of the Os–Os pairs at 4.12 Å, 2/3 at 5.85 Å and 1/3 at 5.90 Å", "energy_meV_per_magnetic_atom": -177}, {"order": "parallel spins", "energy_meV_per_magnetic_atom": 0}]}, "structure": {"cell": {"a": 5.831, "c": 7.161}, "sites": [["Ba", "1a", 0, 0, 0], ["Ba", "2d", "1/3", "2/3", 0.3359], ["Ca", "1b", 0, 0, 0.5], ["Os", "2d", "1/3", "2/3", 0.8418], ["O", "3e", 0.5, 0, 0], ["O", "6i", 0.1792, 0.8208, 0.6871]], "relaxed_in": "r²SCAN", "starting_structure": "a calculated one from the Alexandria database"}, "ground_state": {"method": "r²SCAN", "program": "dft", "energy_above_hull_meV_per_atom": 0}, "notes_on_the_results": {"notes": ["By their coarse meshes of k-points, the list's energies can be several meV off.", "Spins are opposed in all of the Os–Os pairs at 4.06 Å and in none at 5.83 Å. The spins form alternating (001) layers, 2.3 to 4.9 Å apart. The pairs that O bridges at over 140° are Os–O–Os at 4.06 Å (180°), all opposed.", "This is the lowest state found from nine collinear starts. The list's distances and energies, per Os, are from rougher runs with fewer k-points, on the structure relaxed from parallel spins. With the two compared states relaxed and with the full k-points, this state lies 265 meV per Os below parallel spins. The list leaves out further states, from −114 up.", "Without a U, the gap in r²SCAN of a compound with moments on an open d shell can be several times too narrow."]}}